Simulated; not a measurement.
{"formula": "K2La2PaS6", "space_group": "C2/m", "property": "Bader charges", "method": {"name": "r²SCAN+rVV10, with Bader's analysis of the density", "program": "our DFT code", "known_error": "In our tests on over 100 crystals, our DFT code's and VASP's mean charges of an element differed by 0.01 e in the median, and by about 0.3 e at most, in perchlorates, where our DFT code's match a calculation with all the electrons."}, "notes": ["A Bader charge is not an oxidation state: in a salt it's usually smaller, and in an alloy it also counts how the atoms share the space.", "Our own script averages the atoms' charges, and gives any maximum of the density on a bond between two like atoms of a non-metal or metalloid to those atoms.", "The values leave out spin–orbit coupling.", "The remaining notes are on the crystal's structure and ground state.", "Few compounds of Pa have been made, so a missing competing phase is likelier than usual.", "A partly filled 5f shell has several states in r²SCAN, and a calculation can end in one that is up to 0.1 eV per atom above the lowest, with another gap and another ranking of the magnetic orders.", "r²SCAN puts the filled 5f levels of protactinium too high and the empty ones too low, so the real gap may be much wider than r²SCAN's.", "With spin–orbit coupling a gap in r²SCAN+rVV10 is usually too narrow, so it needn't be nearer the real one than the gap without.", "r²SCAN+rVV10 can choose the wrong magnetic order, or give one to a crystal that really has none."], "caution": "The crystal's structure or ground state is in some doubt; see the notes after the results.", "structure": {"cell": {"a": 7.325, "b": 12.548, "c": 7.701, "beta": 108.51}, "sites": [["K", "4g", 0, 0.1698, 0], ["La", "4h", 0, 0.3349, 0.5], ["Pa", "2c", 0, 0, 0.5], ["S", "4i", 0.2446, 0, 0.2961], ["S", "8j", 0.2257, 0.1611, 0.7029]], "relaxed_in": "r²SCAN+rVV10", "starting_structure": "a calculated one from the Alexandria database"}, "values": {"mean_charges_e": {"K": 0.82, "La": 1.92, "Pa": 2.24, "S": -1.29}, "mean_basin_volumes_Å3": {"K": 22.2, "La": 21.5, "Pa": 20.4, "S": 36.2}}, "ground_state": {"method": "r²SCAN+rVV10", "program": "our DFT code", "energy_above_hull_meV_per_atom": 57, "magnetic_order": "ferromagnetic", "kind_of_order_is_decided_in_this_method": false}, "notes_on_the_results": {"notes": ["The basins leave out 3% of the cell, where the density is under 0.001 electrons per bohr³.", "The remaining notes are on the crystal's structure and ground state.", "The ground state's moments on protactinium are the spins alone, without the orbital moments that spin–orbit coupling brings. The real moments on protactinium, and their order, may be quite different, or they may vanish.", "The magnetic order is undecided, since the lowest states are too close to rank with confidence."]}, "run_times": {"this_property": ["Our DFT code, r²SCAN+rVV10 single point with Bader charges (11 atoms, 120 k-points, spin-polarised): 44 s on 16 vCPUs (Intel Xeon)."]}}